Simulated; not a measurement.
{"formula": "V(C4O4)(OH)·3H2O", "space_group": "P-1", "property": "electric field gradients and quadrupole couplings", "method": {"name": "r²SCAN+U+rVV10 (U = 1 eV on V)", "program": "dft", "known_error": "In our tests on 74 crystals, none a known magnet or with a U, 83 quadrupole couplings lay typically 10% from the measured ones, but small ones can be far off, and in four salts with nearly degenerate d orbitals Fe's Mössbauer splittings were mostly 1.6 to 3 times too large."}, "notes": ["The gradients are for atoms at rest. Vzz is the tensor's principal value of largest size. A coupling is the size of eQVzz/h, for the isotope's tabulated quadrupole moment Q (Stone, IAEA, INDC(NDS)-0833, 2021). A site's number counts its element's sites in the structure's order.", "The gradients are those of the magnetic state, whose order, uneven filling of the orbitals or slight distortion can give a site a gradient or an asymmetry that the structure's symmetry forbids. Where it makes a site's atoms differ, the largest is given. An NQR line leaves out the hyperfine field of that order, which would split it.", "Our tests had no ²H. Where water or a CH₃, NH₃ or NH₄ group turns, a measured coupling is an average, and can be far smaller.", "The remaining notes are on the crystal's structure and ground state.", "In our tests on oxides, the gap in r²SCAN with a U missed measured ones by 0.5 eV on average, and was about as often too wide as too narrow.", "r²SCAN+U+rVV10 can choose the wrong magnetic order, or give one to a crystal that really has none."], "caution": "Some of these results are doubtful; see the notes after them.", "structure": {"cell": {"a": 7.335, "b": 7.265, "c": 8.183, "alpha": 105.64, "beta": 96.77, "gamma": 112.16}, "sites": [["V", "2i", 0.1948, 0.1942, 0.1061], ["H", "2i", 0.0829, 0.8393, 0.1504], ["H", "2i", 0.1104, 0.4852, 0.78], ["H", "2i", 0.1665, 0.7127, 0.915], ["H", "2i", 0.2867, 0.5538, 0.0495], ["H", "2i", 0.3634, 0.6142, 0.2607], ["H", "2i", 0.4145, 0.7067, 0.7853], ["H", "2i", 0.4724, 0.2268, 0.3685], ["C", "2i", 0.0705, 0.878, 0.644], ["C", "2i", 0.1453, 0.8781, 0.4851], ["C", "2i", 0.2538, 0.0674, 0.7466], ["C", "2i", 0.3272, 0.0743, 0.5896], ["O", "2i", 0.0767, 0.8813, 0.0453], ["O", "2i", 0.0767, 0.7653, 0.3282], ["O", "2i", 0.0935, 0.2346, 0.3291], ["O", "2i", 0.2237, 0.6148, 0.8633], ["O", "2i", 0.2743, 0.5001, 0.1482], ["O", "2i", 0.3254, 0.1894, 0.9032], ["O", "2i", 0.4546, 0.2366, 0.2492], ["O", "2i", 0.4782, 0.204, 0.5612]], "relaxed_in": "r²SCAN+U+rVV10 (U = 1 eV on V)", "starting_structure": "a measured one from the Crystallography Open Database"}, "values": {"sites": {"V": {"Vzz_1e21_V_per_m2": -6.75, "asymmetry": 0.98, "isotope": "51V", "quadrupole_coupling_size_MHz": 8.49, "highest_NQR_line_MHz": 1.63}, "H1": {"Vzz_1e21_V_per_m2": 3.14, "asymmetry": 0.03, "isotope": "2H", "quadrupole_coupling_size_MHz": 0.217, "highest_NQR_line_MHz": 0.164}, "H2": {"Vzz_1e21_V_per_m2": 3.19, "asymmetry": 0.09, "isotope": "2H", "quadrupole_coupling_size_MHz": 0.221, "highest_NQR_line_MHz": 0.171}, "H3": {"Vzz_1e21_V_per_m2": 3.32, "asymmetry": 0.09, "isotope": "2H", "quadrupole_coupling_size_MHz": 0.229, "highest_NQR_line_MHz": 0.177}, "H4": {"Vzz_1e21_V_per_m2": 3.14, "asymmetry": 0.15, "isotope": "2H", "quadrupole_coupling_size_MHz": 0.217, "highest_NQR_line_MHz": 0.171}, "H5": {"Vzz_1e21_V_per_m2": 2.68, "asymmetry": 0.17, "isotope": "2H", "quadrupole_coupling_size_MHz": 0.185, "highest_NQR_line_MHz": 0.147}, "H6": {"Vzz_1e21_V_per_m2": 2.63, "asymmetry": 0.14, "isotope": "2H", "quadrupole_coupling_size_MHz": 0.182, "highest_NQR_line_MHz": 0.143}, "H7": {"Vzz_1e21_V_per_m2": 2.84, "asymmetry": 0.16, "isotope": "2H", "quadrupole_coupling_size_MHz": 0.196, "highest_NQR_line_MHz": 0.155}, "C1": {"Vzz_1e21_V_per_m2": 3.18, "asymmetry": 0.66}, "C2": {"Vzz_1e21_V_per_m2": 3.49, "asymmetry": 0.39}, "C3": {"Vzz_1e21_V_per_m2": 3.18, "asymmetry": 0.71}, "C4": {"Vzz_1e21_V_per_m2": 3.59, "asymmetry": 0.49}, "O1": {"Vzz_1e21_V_per_m2": 8.38, "asymmetry": 0.23, "isotope": "17O", "quadrupole_coupling_size_MHz": 5.19, "highest_NQR_line_MHz": 1.54}, "O2": {"Vzz_1e21_V_per_m2": -12.5, "asymmetry": 0.6, "isotope": "17O", "quadrupole_coupling_size_MHz": 7.76, "highest_NQR_line_MHz": 2.19}, "O3": {"Vzz_1e21_V_per_m2": -11.0, "asymmetry": 0.96, "isotope": "17O", "quadrupole_coupling_size_MHz": 6.8, "highest_NQR_line_MHz": 1.81}, "O4": {"Vzz_1e21_V_per_m2": -11.5, "asymmetry": 0.93, "isotope": "17O", "quadrupole_coupling_size_MHz": 7.13, "highest_NQR_line_MHz": 1.91}, "O5": {"Vzz_1e21_V_per_m2": -12.9, "asymmetry": 0.63, "isotope": "17O", "quadrupole_coupling_size_MHz": 7.96, "highest_NQR_line_MHz": 2.24}, "O6": {"Vzz_1e21_V_per_m2": -10.9, "asymmetry": 0.98, "isotope": "17O", "quadrupole_coupling_size_MHz": 6.72, "highest_NQR_line_MHz": 1.78}, "O7": {"Vzz_1e21_V_per_m2": -12.2, "asymmetry": 0.63, "isotope": "17O", "quadrupole_coupling_size_MHz": 7.54, "highest_NQR_line_MHz": 2.12}, "O8": {"Vzz_1e21_V_per_m2": -11.1, "asymmetry": 0.79, "isotope": "17O", "quadrupole_coupling_size_MHz": 6.85, "highest_NQR_line_MHz": 1.88}}}, "ground_state": {"method": "r²SCAN+U+rVV10", "program": "dft", "energy_above_hull_meV_per_atom": 134, "magnetic_order": "ferromagnetic", "kind_of_order_is_decided_in_this_method": false}, "notes_on_the_results": {"notes": ["By Löwdin's projections, V's d orbitals hold 3.19 electrons, and dxy + dx²−y² − (dxz + dyz)/2 − dz² is −0.54, with z along the axis of Vzz. These counts move charge from anions to cations, so they compare only between sites with like neighbours, and to about 0.03 electron. A positive imbalance makes Vzz more positive, but uneven p orbitals, which aren't counted, often outweigh it.", "Where the asymmetry is near 1, Vzz's sign and axis say little.", "The remaining notes are on the crystal's structure and ground state.", "Its volume ends 5% smaller than in the measured structure from which it began. The calculation leaves out thermal and zero-point expansion.", "The magnetic order is undecided, since the lowest states are too close to rank with confidence.", "The gap depends on the order: in r²SCAN+U+rVV10 and on the same k-points, another state, with opposed spins and no net moment, has a gap that is 0.06 eV wider.", "The electrons with a U may settle in several states, and this is the lowest that a search found in this cell."]}, "run_times": {"this_property": ["r²SCAN+U+rVV10 single point with electric field gradients (40 atoms, 100 k-points, spin-polarised): 51 s on 16 vCPUs (AMD EPYC).", "r²SCAN+U+rVV10 single point (40 atoms, 100 k-points, spin-polarised): 1.7 min on 16 vCPUs (Intel Xeon).", "Together these used 41 vCPU-minutes."]}}